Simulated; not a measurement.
{"series": "recombinative desorption, as the face changes (reaction: CH₃* + H* → CH₄(g); crystal: InN; cover of the other sites: H)", "what_changes": "the face", "about": "These values are gathered from the members' own records, and the series may have further members that aren't given here. A pair of members is compared in the methods that have both. The methods disagree on it if two put it in opposite orders, each by more than any stated margin, and it's otherwise too close to tell if one is within that margin. Signs are counted likewise. A percentage is null where the mean size is within the margin. Agreement between methods doesn't show that they're right.", "quantities": [{"quantity": "the barrier from the lowest earlier minimum on the surface to the saddle, in eV", "methods_and_checks": ["Plane-wave PAW DFT on slabs in the DFT code, with no zero-point terms. A learned potential proposed the structures, r²SCAN+rVV10 converged them, and any other method is a single point on those. This sort of step missed our check against measurements. Against 6 measured barriers to the desorption of H₂ from Si, Ge and diamond, and of HCl and HBr from Ge, with zero-point terms added and the lowest of our mechanisms for each, r²SCAN+rVV10 was off by 0.33 eV on average (15% of their mean size), and too high in 4. On the same structures the error was 0.34 eV (15%) in HSE06-D3(BJ), 0.43 eV (19%) in rev-vdW-DF2, 0.49 eV (21%) in RPBE. Of 8 differences over 0.3 eV between those cases, r²SCAN+rVV10 had the right sign in 8, and was off by 0.63 eV (39%) on average. Most of the references rest on desorption peaks with an assumed prefactor, and are uncertain by about 15%. The largest misses, on diamond, are each for one mechanism. RPBE has no dispersion term, so can put a state that dispersion binds, as it does a large adsorbed molecule, far too high. The methods' agreement is therefore also counted without it."], "members": [{"member": "(000-1), at two neighbouring top atoms (N–CH₃ and N–H), with one top atom in four uncovered", "note": "Only a part of the step has a saddle."}, {"member": "(0001), at two neighbouring top atoms (In–CH₃ and In–H), with one top atom in four uncovered", "note": "Its own record lists a doubt.", "r²SCAN+rVV10": 1.79, "HSE06-D3(BJ)": 1.93, "rev-vdW-DF2": 1.64, "RPBE": 1.71}, {"member": "(0001)-2×2 with N adatoms, at an adatom and the nearest rest atom (N–CH₃ and In–H)", "note": "Its own record lists a doubt.", "r²SCAN+rVV10": 3.91, "HSE06-D3(BJ)": 4.28, "rev-vdW-DF2": 3.7, "RPBE": 3.83}], "agreement": {"margin": 0.03, "all methods but RPBE": {"on_each_member's_sign": {"agree": 2, "disagree": 0}, "on_each_pair's_order": {"agree": 1, "disagree": 0}}, "all methods": {"on_each_member's_sign": {"agree": 2, "disagree": 0}, "on_each_pair's_order": {"agree": 1, "disagree": 0}}, "HSE06-D3(BJ) against r²SCAN+rVV10": {"on_each_member's_sign": {"agree": 2, "disagree": 0}, "on_each_pair's_order": {"agree": 1, "disagree": 0}, "mean_difference": 0.255, "mean_absolute_difference_as_percent_of_the_mean_size": 8.9, "mean_absolute_difference_in_changes_between_members_as_percent_of_their_mean_size": 10.8}, "rev-vdW-DF2 against r²SCAN+rVV10": {"on_each_member's_sign": {"agree": 2, "disagree": 0}, "on_each_pair's_order": {"agree": 1, "disagree": 0}, "mean_difference": -0.18, "mean_absolute_difference_as_percent_of_the_mean_size": 6.3, "mean_absolute_difference_in_changes_between_members_as_percent_of_their_mean_size": 2.8}, "RPBE against r²SCAN+rVV10": {"on_each_member's_sign": {"agree": 2, "disagree": 0}, "on_each_pair's_order": {"agree": 1, "disagree": 0}, "mean_difference": -0.08, "mean_absolute_difference_as_percent_of_the_mean_size": 2.8, "mean_absolute_difference_in_changes_between_members_as_percent_of_their_mean_size": 0.0}}}, {"quantity": "the largest rise on the whole way from the reactants to the products, any desorption included, in eV", "methods_and_checks": ["Plane-wave PAW DFT on slabs in the DFT code, with no zero-point terms. A learned potential proposed the structures, r²SCAN+rVV10 converged them, and any other method is a single point on those. This sort of step missed our check against measurements. Against 6 measured barriers to the desorption of H₂ from Si, Ge and diamond, and of HCl and HBr from Ge, with zero-point terms added and the lowest of our mechanisms for each, r²SCAN+rVV10 was off by 0.33 eV on average (15% of their mean size), and too high in 4. On the same structures the error was 0.34 eV (15%) in HSE06-D3(BJ), 0.43 eV (19%) in rev-vdW-DF2, 0.49 eV (21%) in RPBE. Of 8 differences over 0.3 eV between those cases, r²SCAN+rVV10 had the right sign in 8, and was off by 0.63 eV (39%) on average. Most of the references rest on desorption peaks with an assumed prefactor, and are uncertain by about 15%. The largest misses, on diamond, are each for one mechanism. RPBE has no dispersion term, so can put a state that dispersion binds, as it does a large adsorbed molecule, far too high. The methods' agreement is therefore also counted without it."], "members": [{"member": "(000-1), at two neighbouring top atoms (N–CH₃ and N–H), with one top atom in four uncovered", "note": "Its own record lists a doubt. One of its bonds parts where no saddle was located, so its value may be too low.", "r²SCAN+rVV10": 3.76, "HSE06-D3(BJ)": 4.05, "rev-vdW-DF2": 3.84, "RPBE": 3.61}, {"member": "(0001), at two neighbouring top atoms (In–CH₃ and In–H), with one top atom in four uncovered", "note": "Its own record lists a doubt.", "r²SCAN+rVV10": 1.79, "HSE06-D3(BJ)": 1.93, "rev-vdW-DF2": 1.64, "RPBE": 1.71}, {"member": "(0001)-2×2 with N adatoms, at an adatom and the nearest rest atom (N–CH₃ and In–H)", "note": "Its own record lists a doubt.", "r²SCAN+rVV10": 3.91, "HSE06-D3(BJ)": 4.28, "rev-vdW-DF2": 3.7, "RPBE": 3.83}], "agreement": {"margin": 0.03, "all methods but RPBE": {"on_each_member's_sign": {"agree": 3, "disagree": 0}, "on_each_pair's_order": {"agree": 2, "disagree": 1}}, "all methods": {"on_each_member's_sign": {"agree": 3, "disagree": 0}, "on_each_pair's_order": {"agree": 2, "disagree": 1}}, "HSE06-D3(BJ) against r²SCAN+rVV10": {"on_each_member's_sign": {"agree": 3, "disagree": 0}, "on_each_pair's_order": {"agree": 3, "disagree": 0}, "mean_difference": 0.267, "mean_absolute_difference_as_percent_of_the_mean_size": 8.5, "mean_absolute_difference_in_changes_between_members_as_percent_of_their_mean_size": 10.8}, "rev-vdW-DF2 against r²SCAN+rVV10": {"on_each_member's_sign": {"agree": 3, "disagree": 0}, "on_each_pair's_order": {"agree": 2, "disagree": 1}, "mean_difference": -0.0933, "mean_absolute_difference_as_percent_of_the_mean_size": 4.7, "mean_absolute_difference_in_changes_between_members_as_percent_of_their_mean_size": 13.7}, "RPBE against r²SCAN+rVV10": {"on_each_member's_sign": {"agree": 3, "disagree": 0}, "on_each_pair's_order": {"agree": 3, "disagree": 0}, "mean_difference": -0.103, "mean_absolute_difference_as_percent_of_the_mean_size": 3.3, "mean_absolute_difference_in_changes_between_members_as_percent_of_their_mean_size": 3.3}}}, {"quantity": "the reaction energy, in eV", "methods_and_checks": ["Plane-wave PAW DFT on slabs in the DFT code, with no zero-point terms. A learned potential proposed the structures, r²SCAN+rVV10 converged them, and any other method is a single point on those. This sort of step missed our check against measurements. Against 6 measured barriers to the desorption of H₂ from Si, Ge and diamond, and of HCl and HBr from Ge, with zero-point terms added and the lowest of our mechanisms for each, r²SCAN+rVV10 was off by 0.33 eV on average (15% of their mean size), and too high in 4. On the same structures the error was 0.34 eV (15%) in HSE06-D3(BJ), 0.43 eV (19%) in rev-vdW-DF2, 0.49 eV (21%) in RPBE. Of 8 differences over 0.3 eV between those cases, r²SCAN+rVV10 had the right sign in 8, and was off by 0.63 eV (39%) on average. Most of the references rest on desorption peaks with an assumed prefactor, and are uncertain by about 15%. The largest misses, on diamond, are each for one mechanism. RPBE has no dispersion term, so can put a state that dispersion binds, as it does a large adsorbed molecule, far too high. The methods' agreement is therefore also counted without it."], "members": [{"member": "(000-1), at two neighbouring top atoms (N–CH₃ and N–H), with one top atom in four uncovered", "note": "Its own record lists a doubt.", "r²SCAN+rVV10": 3.54, "HSE06-D3(BJ)": 3.85, "rev-vdW-DF2": 3.65, "RPBE": 3.09}, {"member": "(0001), at two neighbouring top atoms (In–CH₃ and In–H), with one top atom in four uncovered", "note": "Its own record lists a doubt.", "r²SCAN+rVV10": 0.44, "HSE06-D3(BJ)": 0.6, "rev-vdW-DF2": 0.15, "RPBE": -0.13}, {"member": "(0001)-2×2 with N adatoms, at an adatom and the nearest rest atom (N–CH₃ and In–H)", "note": "Its own record lists a doubt.", "r²SCAN+rVV10": 1.51, "HSE06-D3(BJ)": 1.73, "rev-vdW-DF2": 1.34, "RPBE": 0.92}], "agreement": {"margin": 0.03, "all methods but RPBE": {"on_each_member's_sign": {"agree": 3, "disagree": 0}, "on_each_pair's_order": {"agree": 3, "disagree": 0}}, "all methods": {"on_each_member's_sign": {"agree": 2, "disagree": 1}, "on_each_pair's_order": {"agree": 3, "disagree": 0}}, "HSE06-D3(BJ) against r²SCAN+rVV10": {"on_each_member's_sign": {"agree": 3, "disagree": 0}, "on_each_pair's_order": {"agree": 3, "disagree": 0}, "mean_difference": 0.23, "mean_absolute_difference_as_percent_of_the_mean_size": 12.6, "mean_absolute_difference_in_changes_between_members_as_percent_of_their_mean_size": 4.8}, "rev-vdW-DF2 against r²SCAN+rVV10": {"on_each_member's_sign": {"agree": 3, "disagree": 0}, "on_each_pair's_order": {"agree": 3, "disagree": 0}, "mean_difference": -0.117, "mean_absolute_difference_as_percent_of_the_mean_size": 10.4, "mean_absolute_difference_in_changes_between_members_as_percent_of_their_mean_size": 12.9}, "RPBE against r²SCAN+rVV10": {"on_each_member's_sign": {"agree": 2, "disagree": 1}, "on_each_pair's_order": {"agree": 3, "disagree": 0}, "mean_difference": -0.537, "mean_absolute_difference_as_percent_of_the_mean_size": 29.3, "mean_absolute_difference_in_changes_between_members_as_percent_of_their_mean_size": 4.5}}}]}